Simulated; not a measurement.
{"formula": "Ag4SnBi", "space_group": "F-43m", "property": "relaxed structure and formation energy", "method": {"name": "r²SCAN", "program": "our DFT code", "known_error": "On alloys and other crystals with few anions or none in our tests, it missed measured formation enthalpies by 0.05 eV per atom and volumes by 1.5% on average. Its competing phases and elements may have used any of our builds. Put on one zero, their energies agreed within 0.13 meV per atom in nine of ten, but about one magnetic run in fifty ended in another state."}, "notes": ["A learned potential took the relaxation's first steps, and DFT finished it. No distortion of lower symmetry was looked for, except any that an order of spins or orbitals brings, so the crystal may be unstable against one.", "The hull is built from a list of measured and predicted phases of these elements, in the same method. Most of those were relaxed by a learned potential and then loosely by DFT, which in a few left the potential's cell as it was.", "In our tests the cohesive energies of 22 transition metals missed by 0.4 eV per atom on average, and a compound carries its elements' errors in proportion.", "Without spin–orbit coupling, which lowers free atoms of Tl, Pb, Bi and Po, the cohesive energy is too high.", "The states at the Fermi level are averaged over about 0.1 eV.", "The formation energy is relative to fcc Ag, grey Sn and rhombohedral Bi.", "Our list of phases has no other structure of this formula, so none was compared.", "r²SCAN puts grey tin, the reference for Sn, about 0.1 eV per atom too far below white tin, the metal (against the real difference in Mehl et al., arXiv:2010.07168). So a metal's formation energy can be about 0.1 eV too high for each Sn atom, as our fit to measured intermetallics also finds, with a wide scatter. That changes its energy above the hull only where elemental Sn is a competing phase."], "structure": {"cell": {"a": 7.972}, "sites": [["Ag", "16e", 0.6251, 0.6251, 0.6251], ["Sn", "4a", 0, 0, 0], ["Bi", "4c", 0.25, 0.25, 0.25]], "relaxed_in": "r²SCAN", "before_relaxation": {"source": "a calculated one from the Alexandria database", "space_group": "F-43m", "cell": {"a": 8.058}, "sites": [["Ag", "16e", 0.625, 0.625, 0.625], ["Sn", "4a", 0, 0, 0], ["Bi", "4c", 0.25, 0.25, 0.25]]}}, "values": {"formation_energy_eV_per_atom": 0.108, "energy_above_hull_meV_per_atom": 108, "cohesive_energy_eV_per_atom": 2.73, "band_gap_eV": 0.0, "states_at_fermi_level_per_eV_per_atom": 0.32, "unenhanced_sommerfeld_coefficient_mJ_per_K2_per_mol_of_atoms": 0.76, "density_g_per_cm3": 9.95, "volume_Å3_per_atom": 21.11, "magnetic_order": "none", "formation_energy_with_spin_orbit_eV_per_atom": 0.123, "band_gap_with_spin_orbit_eV": 0.0, "states_at_fermi_level_with_spin_orbit_per_eV_per_atom": null, "dimensions_of_bonding": 3, "is_polar": false, "nearest_neighbours_Å": {"Ag–Ag": 2.82, "Ag–Sn": 3.3, "Ag–Bi": 3.31}, "neighbours": {"Ag": "6 Ag at 2.82 Å, 3 Sn at 3.30 Å and 3 Bi at 3.31 Å [icosahedron]", "Sn": "12 Ag at 3.30 Å and 4 Bi at 3.45 Å", "Bi": "12 Ag at 3.31 Å and 4 Sn at 3.45 Å"}, "lowest_mixture_of_other_formulas": [{"formula": "Ag", "share_of_atoms": 0.667}, {"formula": "Bi", "share_of_atoms": 0.167}, {"formula": "Sn", "share_of_atoms": 0.167}], "energy_above_that_mixture_meV_per_atom": 108}, "notes_on_the_results": {"notes": ["The values with spin–orbit coupling rest on a further run, with no atom moved. All the others leave it out. In our tests on six compounds, our DFT code and VASP differed by 0.01 eV per atom on average in the coupling's effect on the formation energy. Its states at the Fermi level have no value with spin–orbit coupling, since the further runs, on their own k-points, don't agree well enough with the ground state.", "No lower state came from starting with parallel or opposed spins. The first, coarse run had moments, which died in the relaxation."]}, "run_times": {"relaxation_and_ground_state": ["The learned potential PET-MAD, first guess at the structure, which DFT may not use (6 atoms): 16 s on 4 vCPUs (AMD EPYC).", "Our DFT code, r²SCAN single point, 8 runs: from 7 s (6 atoms, 432 k-points, light settings) to 35 s (12 atoms, 216 k-points, spin-polarised, light settings) on 4 vCPUs, summing to 98 s.", "Our DFT code, r²SCAN single point (12 atoms, 256 k-points, spin-polarised, light settings): 13 s on 16 vCPUs (AMD EPYC).", "Our DFT code, r²SCAN relaxation, 3 runs (6 atoms, 4 steps): from 14 s (7×7×7 k-mesh, spin-polarised) to 21 s (9×9×9 k-mesh) on 4 vCPUs, summing to 50 s.", "Our DFT code, r²SCAN single point with band energies (6 atoms, 7×7×7 k-mesh, bands at 72 k-points): 12 s on 4 vCPUs (AMD EPYC).", "Our DFT code, r²SCAN single point with density of states (6 atoms, 5×5×5 k-mesh, 10×10×10 k-mesh for the density of states): 10 s on 4 vCPUs (AMD EPYC).", "Our DFT code, r²SCAN+SOC single point with density of states (6 atoms, 5×5×5 k-mesh, 10×10×10 k-mesh for the density of states): 9 s on 16 vCPUs (AMD EPYC).", "Together these used 18 vCPU-minutes."]}}